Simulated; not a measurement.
{"formula": "ScCo2In", "space_group": "Pmma", "property": "magnetocrystalline anisotropy and orbital moments", "method": {"name": "r²SCAN with spin–orbit coupling, in the projected form, by second variation, summed by tetrahedra, without the spins' canting", "program": "dft", "known_error": "On 20 ferromagnetic metals in our tests, given their measured structures and orders, it had the measured easy direction for 16 and the anisotropy constant within a factor of two for 10, but another order can reverse its sign. r²SCAN has no unique form for spins that can tilt. On 60 random magnets with small cells, in the DFT code but with smearing, older PAW data and coarser k-meshes, the spin–orbit part in its multicollinear form, which we trust less, differed from the projected form's by a median of 21%, and had the other sign for 6."}, "notes": ["The anisotropy is for 0 K, and includes the dipolar energy. We haven't tested the orbital moments against measurements.", "The remaining notes are on the crystal's structure and ground state.", "r²SCAN puts the magnetic metals Cr, Fe and Co too low in energy beside many of their compounds, so one that has been made can seem unstable, most of all where that element is among its competing phases.", "r²SCAN can give a metal moments that are too large, or that the real one lacks, and can choose the wrong order."], "caution": "The crystal's structure or ground state is in some doubt; see the notes after the results.", "values": {"anisotropy_constant_MJ_per_m3": 0.61, "anisotropy_energy_meV_per_magnetic_atom": 0.13, "easy_axis": "a", "hard_axis": "c", "direction_is_clear_of_the_k_point_error": true, "orbital_moments_μB": {"spins along a": {"Sc": -0.012, "Co1": 0.088, "Co2": 0.074}, "spins along b": {"Sc": -0.021, "Co1": 0.077, "Co2": 0.081}}}, "structure": {"cell": {"a": 4.816, "b": 3.943, "c": 6.977}, "sites": [["Sc", "2e", 0.25, 0, 0.2822], ["Co", "2b", 0, 0.5, 0], ["Co", "2e", 0.25, 0, 0.9117], ["In", "2f", 0.25, 0.5, 0.6364]], "relaxed_in": "r²SCAN", "starting_structure": "a calculated one from the Alexandria database"}, "ground_state": {"method": "r²SCAN", "program": "dft", "energy_above_hull_meV_per_atom": 4, "magnetic_order": "antiferromagnetic", "kind_of_order_is_decided_in_this_method": false}, "notes_on_the_results": {"notes": ["In the calculated order, spins are parallel out to 6.07 Å, and opposed in 1/3 of the Co2–Co2 pairs at 6.23 Å and in none of the Co1–Co2 pairs at 6.37 Å. An element's sites are numbered as they come in the structure. The real crystal's pattern can be another.", "Spin–orbit coupling is added to the collinear state by second variation. In r²SCAN the spin moments within atomic spheres are Sc ±0.19, Co1 ±1.90, Co2 ±1.68 μB.", "The easiest direction is a. Spins along b cost 0.126 meV per magnetic atom more, and along c, the hardest, 0.392. The barrier between the first two is K = 0.61 MJ/m³, to within about 0.03 from the k-points and how they are summed.", "In meV per magnetic atom, the energy along b less that along a is made of +0.128 from spin–orbit coupling in second variation with smearing, +0.003 from removing the smearing and −0.005 from the dipolar fields between the atoms (without a sample's shape). Half the change in each element's spin–orbit energy is Sc −0.010, Co +0.104, In +0.035. That splits what two elements cause together equally between them, and would add up to the first part if second order were exact.", "Orbital moments are means over a site's atoms, projected on orthogonalised (Löwdin) atomic orbitals, in second variation, and positive where parallel to the atom's spin.", "The dipolar part is summed over the spin density of the run without spin–orbit coupling. It leaves out each atom's field on itself, taking an atom to be all the points that lie nearest to it. With touching spheres as the atoms, it would be −0.006 meV per magnetic atom, in place of −0.005.", "In its projected form, r²SCAN sees the spin density only along the direction that is being tested, so a tilt of the spins away from that direction has no exchange field. Symmetry lets the spins cant when they lie along some of these directions. The projected form leaves out the energy of that canting, which can exceed the whole anisotropy, and reverse its sign.", "The finest k-mesh has 1,152 points. The directions' energies are summed on it by tetrahedra, which have no smearing but converge more slowly with the k-mesh. The density, the spin and orbital moments and the elements' shares have a Gaussian smearing of 0.1 eV. The PAW data and the cutoff, of 561 eV, are the defaults of the DFT code.", "The remaining notes are on the crystal's structure and ground state.", "The magnetic order is undecided, since the lowest states are too close to rank with confidence."]}, "run_times": {"this_property": ["r²SCAN single point (16 atoms, 144 k-points, spin-polarised): 40 s on 8 vCPUs (Intel Xeon).", "NumPy and SciPy, dipolar sum over the spin density: 7 s on 8 vCPUs (Intel Xeon).", "r²SCAN single point with force-theorem magnetic anisotropy, continued from the converged state (16 atoms, 144 k-points, 1,152-point k-mesh for the non-self-consistent bands, spin-polarised): 9.0 min on 8 vCPUs (Intel Xeon).", "Together these used 78 vCPU-minutes."]}}